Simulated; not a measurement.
{"formula": "CaPdAuBi", "space_group": "F-43m", "property": "band gap", "method": {"name": "HSE06, without phonons or spin–orbit coupling, but for the values that name the coupling", "program": "dft", "known_error": "In our tests HSE06 closed several narrow gaps, of up to 0.3 eV, and an optical one of 0.75 eV. A zero can also be false where the real crystal has a lower symmetry."}, "structure": {"cell": {"a": 7.029}, "sites": [["Ca", "4a", 0, 0, 0], ["Pd", "4c", 0.25, 0.25, 0.25], ["Au", "4d", 0.75, 0.75, 0.75], ["Bi", "4b", 0.5, 0.5, 0.5]], "relaxed_in": "r²SCAN", "starting_structure": "a calculated one from the Open Quantum Materials Database"}, "values": {"band_gap_eV": 0.0, "band_gap_with_spin_orbit_eV": 0.0}, "ground_state": {"method": "r²SCAN", "program": "dft", "energy_above_hull_meV_per_atom": 132, "band_gap_eV": 0.0, "band_gap_with_spin_orbit_eV": 0.0, "magnetic_order": "none"}, "notes_on_the_results": {"notes": ["When HSE06 is made self-consistent with spin–orbit coupling, there is still no gap.", "The remaining notes are on the crystal's structure and ground state.", "Spin–orbit coupling takes the ground state's density of states at the Fermi level from 0.32 to 0.25 per eV per atom."]}, "run_times": {"this_property": ["HSE06 single point with band energies (4 atoms, 6×6×6 k-mesh, bands at 5 k-points): 14 s on 16 vCPUs (AMD EPYC).", "r²SCAN+SOC single point with band energies (4 atoms, 7×7×7 k-mesh, with a search for the band edges over many further k-points): 7 s on 16 vCPUs (AMD EPYC).", "HSE06+SOC single point with band energies (4 atoms, 6×6×6 k-mesh, bands at 1 k-point): 61 s on 16 vCPUs (AMD EPYC).", "Together these used 22 vCPU-minutes."]}}